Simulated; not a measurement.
{"material": "amorphous B₀.₆Si₀.₄O₁.₄₆N₀.₁₆ on 4H-SiC", "family": "amorphous insulators on GaN and silicon carbide", "design": {"channel": "4H-SiC", "host": "B", "guest": "Si", "share": 0.4, "nitrogen": 0.1}, "what": "one periodic stack of amorphous B₀.₆Si₀.₄O₁.₄₆N₀.₁₆ and 4H-SiC(0001), with two interfaces", "formula": "B27C120H24N9O75Si138", "method": "Quenched from the melt with the learned potential PET-MAD, and partly relaxed in r²SCAN with the channel's inner planes held. The barriers use this stack's line-up, HSE06 edges for the channel, and dielectric-dependent PBE0 edges for the vibrating glass. The channel is two mirrored halves, whose backs are capped with hydrogen and face each other across a gap.", "check_against_measurements": {"summary": "Barriers for holes were compared with 18 photoemission values from three groups, mostly of simple oxides on GaN. A change of insulator within one group's values was 0.63 eV off, against 1.03 eV for predicting no change, but among the metal oxides alone it was hardly better than predicting no change. Barriers for electrons failed the same check (1.6 eV off, no better than no change), and oxynitrides, the interface's own dipole and the other properties are unchecked.", "properties": {"barrier for holes": {"bar": "missed, with an error in a change of 0.63 eV, where 0.5 was allowed and predicting no change gives 1.03", "least_change_taken_as_resolved": "0.65 eV"}}, "failed": {"barrier for electrons": "an error in a change of 1.63 eV, against a bar of 0.50 and 1.60 for predicting no change"}}, "known_limit": "Against 12 measured cases on GaN and SiC, ten of this method's conduction edges were within about 0.8 eV, as often high as low. MgO's was about 3 eV too low, and that of an oxide of Al and Ti 1.5 eV too high. So a change in the barrier for electrons between insulators was no better than predicting none.", "caveats": ["By our own rule, a cell is partly crystallised if its cations' strongest Bragg peak is over half a perfect crystal's. Glassy ones have 0.15 to 0.4 of it, and some lie between.", "The hybrid's gaps of these glasses can miss those of real films by about 2 eV either way. Silica's is 9.9 eV against a measured 8.9 (Afanas'ev and Stesmans, 2000), and MgO's barriers on GaN are 2.3 eV for holes and 0.1 for electrons, against a measured 1.2 and 2.8 (Supardan and colleagues, 2019)."], "quench_ps": 13.8, "partly_crystallised": false, "strongest_bragg_peak_of_the_cations": 0.188, "barriers_ev": {"electrons": 3.311, "holes": 2.844}, "r2scan_gap_at_one_k_point_ev": 3.104, "largest_force_left_ev_angstrom": 0.091, "structure_from_learned_potential": {"lattice_angstrom": [[9.228, 5.328, 0.0], [-9.228, 5.328, 0.0], [0.0, 0.0, 47.182]], "sites_fractional": [["Si", 0.9987, 0.4989, 0.5798], ["Si", 0.1636, 0.8375, 0.5816], ["Si", 0.0008, 0.0016, 0.5808], ["Si", 0.1628, 0.3364, 0.5818], ["Si", 0.3362, 0.6747, 0.5807], ["Si", 0.3404, 0.1755, 0.5808], ["Si", 0.5031, 0.511, 0.5825], ["Si", 0.6643, 0.838, 0.5804], ["Si", 0.4995, 0.0006, 0.5798], ["Si", 0.6653, 0.3379, 0.581], ["Si", 0.8311, 0.6617, 0.5794], ["Si", 0.8337, 0.1707, 0.5803], ["C", 0.1661, 0.6703, 0.5688], ["C", 0.3327, 0.0033, 0.5681], ["C", 0.1689, 0.171, 0.5688], ["C", 0.3325, 0.5034, 0.5693], ["C", 0.5, 0.8362, 0.5653], ["C", 0.5022, 0.3427, 0.5675], ["C", 0.6683, 0.6721, 0.5679], ["C", 0.8339, 0.0029, 0.5683], ["C", 0.6651, 0.1697, 0.5682], ["C", 0.833, 0.498, 0.5663], ["C", 0.9972, 0.8331, 0.5674], ["C", 1.0, 0.3346, 0.5661], ["Si", 0.1667, 0.6676, 0.5279], ["Si", 0.333, 0.0003, 0.5277], ["Si", 0.1672, 0.1678, 0.528], ["Si", 0.3332, 0.5004, 0.5281], ["Si", 0.4999, 0.8336, 0.5266], ["Si", 0.5005, 0.3355, 0.5276], ["Si", 0.6666, 0.6674, 0.5276], ["Si", 0.8333, 0.0003, 0.5277], ["Si", 0.6664, 0.1674, 0.5277], ["Si", 0.833, 0.499, 0.5269], ["Si", 0.9995, 0.8331, 0.5274], ["Si", 0.0, 0.3334, 0.5269], ["C", 0.1667, 0.5, 0.5142], ["C", 0.3333, 0.8333, 0.5142], ["C", 0.1667, 1.0, 0.5142], ["C", 0.3333, 0.3333, 0.5142], ["C", 0.5, 0.6667, 0.5142], ["C", 0.5, 0.1667, 0.5142], ["C", 0.6667, 0.5, 0.5142], ["C", 0.8333, 0.8333, 0.5142], ["C", 0.6667, 1.0, 0.5142], ["C", 0.8333, 0.3333, 0.5142], ["C", 0.0, 0.6667, 0.5142], ["C", 0.0, 0.1667, 0.5142], ["Si", 0.1667, 0.5, 0.4741], ["Si", 0.3333, 0.8333, 0.4741], ["Si", 0.1667, 1.0, 0.4741], ["Si", 0.3333, 0.3333, 0.4741], ["Si", 0.5, 0.6667, 0.4741], ["Si", 0.5, 0.1667, 0.4741], ["Si", 0.6667, 0.5, 0.4741], ["Si", 0.8333, 0.8333, 0.4741], ["Si", 0.6667, 1.0, 0.4741], ["Si", 0.8333, 0.3333, 0.4741], ["Si", 0.0, 0.6667, 0.4741], ["Si", 0.0, 0.1667, 0.4741], ["C", 0.1667, 0.6667, 0.4607], ["C", 0.3333, 0.0, 0.4607], ["C", 0.1667, 0.1667, 0.4607], ["C", 0.3333, 0.5, 0.4607], ["C", 0.5, 0.8333, 0.4607], ["C", 0.5, 0.3333, 0.4607], ["C", 0.6667, 0.6667, 0.4607], ["C", 0.8333, 0.0, 0.4607], ["C", 0.6667, 0.1667, 0.4607], ["C", 0.8333, 0.5, 0.4607], ["C", 0.0, 0.8333, 0.4607], ["C", 0.0, 0.3333, 0.4607], ["Si", 0.1667, 0.6667, 0.4207], ["Si", 0.3333, 0.0, 0.4207], ["Si", 0.1667, 0.1667, 0.4207], ["Si", 0.3333, 0.5, 0.4207], ["Si", 0.5, 0.8333, 0.4207], ["Si", 0.5, 0.3333, 0.4207], ["Si", 0.6667, 0.6667, 0.4207], ["Si", 0.8333, 0.0, 0.4207], ["Si", 0.6667, 0.1667, 0.4207], ["Si", 0.8333, 0.5, 0.4207], ["Si", 0.0, 0.8333, 0.4207], ["Si", 0.0, 0.3333, 0.4207], ["C", 1.0, 0.5, 0.4075], ["C", 0.1667, 0.8333, 0.4075], ["C", 0.0, 0.0, 0.4075], ["C", 0.1667, 0.3333, 0.4075], ["C", 0.3333, 0.6667, 0.4075], ["C", 0.3333, 0.1667, 0.4075], ["C", 0.5, 0.5, 0.4075], ["C", 0.6667, 0.8333, 0.4075], ["C", 0.5, 1.0, 0.4075], ["C", 0.6667, 0.3333, 0.4075], ["C", 0.8333, 0.6667, 0.4075], ["C", 0.8333, 0.1667, 0.4075], ["Si", 1.0, 0.5, 0.3674], ["Si", 0.1667, 0.8333, 0.3674], ["Si", 0.0, 0.0, 0.3674], ["Si", 0.1667, 0.3333, 0.3674], ["Si", 0.3333, 0.6667, 0.3674], ["Si", 0.3333, 0.1667, 0.3674], ["Si", 0.5, 0.5, 0.3674], ["Si", 0.6667, 0.8333, 0.3674], ["Si", 0.5, 1.0, 0.3674], ["Si", 0.6667, 0.3333, 0.3674], ["Si", 0.8333, 0.6667, 0.3674], ["Si", 0.8333, 0.1667, 0.3674], ["C", 0.1667, 0.6667, 0.354], ["C", 0.3333, 0.0, 0.354], ["C", 0.1667, 0.1667, 0.354], ["C", 0.3333, 0.5, 0.354], ["C", 0.5, 0.8333, 0.354], ["C", 0.5, 0.3333, 0.354], ["C", 0.6667, 0.6667, 0.354], ["C", 0.8333, 0.0, 0.354], ["C", 0.6667, 0.1667, 0.354], ["C", 0.8333, 0.5, 0.354], ["C", 0.0, 0.8333, 0.354], ["C", 0.0, 0.3333, 0.354], ["H", 0.1667, 0.6667, 0.3313], ["H", 0.3333, 0.0, 0.3313], ["H", 0.1667, 0.1667, 0.3313], ["H", 0.3333, 0.5, 0.3313], ["H", 0.5, 0.8333, 0.3313], ["H", 0.5, 0.3333, 0.3313], ["H", 0.6667, 0.6667, 0.3313], ["H", 0.8333, 0.0, 0.3313], ["H", 0.6667, 0.1667, 0.3313], ["H", 0.8333, 0.5, 0.3313], ["H", 0.0, 0.8333, 0.3313], ["H", 0.0, 0.3333, 0.3313], ["Si", 0.9973, 0.5021, 0.9994], ["Si", 0.1689, 0.8323, 0.9997], ["Si", 0.0048, 0.0132, 0.9998], ["Si", 0.1727, 0.3355, 0.0009], ["Si", 0.3303, 0.667, 0.0021], ["Si", 0.3351, 0.1673, 0.0001], ["Si", 0.4933, 0.5, 0.0024], ["Si", 0.668, 0.8374, 0.0004], ["Si", 0.5038, 0.0042, 0.9997], ["Si", 0.6648, 0.3425, 0.9986], ["Si", 0.8293, 0.6683, 0.9989], ["Si", 0.8342, 0.1702, 0.0006], ["C", 0.163, 0.6662, 0.0142], ["C", 0.3348, 0.0004, 0.0127], ["C", 0.1711, 0.1693, 0.0145], ["C", 0.3308, 0.5026, 0.0153], ["C", 0.5003, 0.8356, 0.0136], ["C", 0.4985, 0.3346, 0.0137], ["C", 0.6646, 0.6685, 0.013], ["C", 0.8347, 0.0034, 0.0139], ["C", 0.6679, 0.1743, 0.0126], ["C", 0.8324, 0.5037, 0.0129], ["C", 0.0003, 0.838, 0.0104], ["C", 0.0022, 0.3361, 0.0121], ["Si", 0.1655, 0.6663, 0.0538], ["Si", 0.3337, 0.9999, 0.0531], ["Si", 0.1676, 0.167, 0.0538], ["Si", 0.3325, 0.5002, 0.0544], ["Si", 0.5003, 0.8339, 0.0535], ["Si", 0.4998, 0.333, 0.0536], ["Si", 0.6666, 0.6673, 0.0533], ["Si", 0.8337, 0.0006, 0.0536], ["Si", 0.6668, 0.1685, 0.053], ["Si", 0.833, 0.5004, 0.0531], ["Si", 0.0, 0.8341, 0.0524], ["Si", 0.0003, 0.3339, 0.053], ["C", 0.1667, 0.5, 0.0666], ["C", 0.3333, 0.8333, 0.0666], ["C", 0.1667, 1.0, 0.0666], ["C", 0.3333, 0.3333, 0.0666], ["C", 0.5, 0.6667, 0.0666], ["C", 0.5, 0.1667, 0.0666], ["C", 0.6667, 0.5, 0.0666], ["C", 0.8333, 0.8333, 0.0666], ["C", 0.6667, 1.0, 0.0666], ["C", 0.8333, 0.3333, 0.0666], ["C", 0.0, 0.6667, 0.0666], ["C", 0.0, 0.1667, 0.0666], ["Si", 0.1667, 0.5, 0.1067], ["Si", 0.3333, 0.8333, 0.1067], ["Si", 0.1667, 1.0, 0.1067], ["Si", 0.3333, 0.3333, 0.1067], ["Si", 0.5, 0.6667, 0.1067], ["Si", 0.5, 0.1667, 0.1067], ["Si", 0.6667, 0.5, 0.1067], ["Si", 0.8333, 0.8333, 0.1067], ["Si", 0.6667, 1.0, 0.1067], ["Si", 0.8333, 0.3333, 0.1067], ["Si", 0.0, 0.6667, 0.1067], ["Si", 0.0, 0.1667, 0.1067], ["C", 0.1667, 0.6667, 0.1201], ["C", 0.3333, 0.0, 0.1201], ["C", 0.1667, 0.1667, 0.1201], ["C", 0.3333, 0.5, 0.1201], ["C", 0.5, 0.8333, 0.1201], ["C", 0.5, 0.3333, 0.1201], ["C", 0.6667, 0.6667, 0.1201], ["C", 0.8333, 0.0, 0.1201], ["C", 0.6667, 0.1667, 0.1201], ["C", 0.8333, 0.5, 0.1201], ["C", 0.0, 0.8333, 0.1201], ["C", 0.0, 0.3333, 0.1201], ["Si", 0.1667, 0.6667, 0.1601], ["Si", 0.3333, 0.0, 0.1601], ["Si", 0.1667, 0.1667, 0.1601], ["Si", 0.3333, 0.5, 0.1601], ["Si", 0.5, 0.8333, 0.1601], ["Si", 0.5, 0.3333, 0.1601], ["Si", 0.6667, 0.6667, 0.1601], ["Si", 0.8333, 0.0, 0.1601], ["Si", 0.6667, 0.1667, 0.1601], ["Si", 0.8333, 0.5, 0.1601], ["Si", 0.0, 0.8333, 0.1601], ["Si", 0.0, 0.3333, 0.1601], ["C", 1.0, 0.5, 0.1733], ["C", 0.1667, 0.8333, 0.1733], ["C", 0.0, 0.0, 0.1733], ["C", 0.1667, 0.3333, 0.1733], ["C", 0.3333, 0.6667, 0.1733], ["C", 0.3333, 0.1667, 0.1733], ["C", 0.5, 0.5, 0.1733], ["C", 0.6667, 0.8333, 0.1733], ["C", 0.5, 1.0, 0.1733], ["C", 0.6667, 0.3333, 0.1733], ["C", 0.8333, 0.6667, 0.1733], ["C", 0.8333, 0.1667, 0.1733], ["Si", 1.0, 0.5, 0.2135], ["Si", 0.1667, 0.8333, 0.2135], ["Si", 0.0, 0.0, 0.2135], ["Si", 0.1667, 0.3333, 0.2135], ["Si", 0.3333, 0.6667, 0.2135], ["Si", 0.3333, 0.1667, 0.2135], ["Si", 0.5, 0.5, 0.2135], ["Si", 0.6667, 0.8333, 0.2135], ["Si", 0.5, 1.0, 0.2135], ["Si", 0.6667, 0.3333, 0.2135], ["Si", 0.8333, 0.6667, 0.2135], ["Si", 0.8333, 0.1667, 0.2135], ["C", 0.1667, 0.6667, 0.2268], ["C", 0.3333, 0.0, 0.2268], ["C", 0.1667, 0.1667, 0.2268], ["C", 0.3333, 0.5, 0.2268], ["C", 0.5, 0.8333, 0.2268], ["C", 0.5, 0.3333, 0.2268], ["C", 0.6667, 0.6667, 0.2268], ["C", 0.8333, 0.0, 0.2268], ["C", 0.6667, 0.1667, 0.2268], ["C", 0.8333, 0.5, 0.2268], ["C", 0.0, 0.8333, 0.2268], ["C", 0.0, 0.3333, 0.2268], ["H", 0.1667, 0.6667, 0.2495], ["H", 0.3333, 0.0, 0.2495], ["H", 0.1667, 0.1667, 0.2495], ["H", 0.3333, 0.5, 0.2495], ["H", 0.5, 0.8333, 0.2495], ["H", 0.5, 0.3333, 0.2495], ["H", 0.6667, 0.6667, 0.2495], ["H", 0.8333, 0.0, 0.2495], ["H", 0.6667, 0.1667, 0.2495], ["H", 0.8333, 0.5, 0.2495], ["H", 0.0, 0.8333, 0.2495], ["H", 0.0, 0.3333, 0.2495], ["B", 0.0635, 0.8543, 0.7713], ["O", 0.9824, 0.118, 0.7903], ["O", 0.5515, 0.9209, 0.7538], ["B", 0.2971, 0.3472, 0.7622], ["O", 0.6854, 0.5498, 0.7332], ["O", 0.9296, 0.6744, 0.7], ["N", 0.0803, 0.8091, 0.7422], ["O", 0.6307, 0.8426, 0.6149], ["O", 0.313, 0.9447, 0.6962], ["Si", 0.6387, 0.2704, 0.777], ["O", 0.4648, 0.4914, 0.9684], ["O", 0.2836, 0.8472, 0.7692], ["Si", 0.0868, 0.8641, 0.8602], ["B", 0.8945, 0.3813, 0.7433], ["Si", 0.1588, 0.1926, 0.7128], ["B", 0.3712, 0.1637, 0.9372], ["O", 0.2117, 0.032, 0.8652], ["N", 0.6635, 0.3554, 0.6179], ["O", 0.9755, 0.738, 0.7883], ["B", 0.9793, 0.5412, 0.9365], ["B", 0.8784, 0.9462, 0.7264], ["Si", 0.1446, 0.1345, 0.7952], ["Si", 0.0758, 0.9208, 0.6358], ["O", 0.4285, 0.6453, 0.7898], ["O", 0.0994, 0.1772, 0.9223], ["O", 0.6554, 0.3711, 0.9641], ["Si", 0.9866, 0.333, 0.6287], ["O", 0.9655, 0.3022, 0.8237], ["O", 0.9901, 0.4769, 0.6145], ["O", 0.9337, 0.8638, 0.8599], ["N", 0.1168, 0.6168, 0.9221], ["N", 0.1963, 0.329, 0.9646], ["O", 0.4031, 0.5773, 0.6644], ["B", 0.2201, 0.2241, 0.9061], ["O", 0.3918, 0.4835, 0.7531], ["O", 0.1361, 0.3395, 0.6165], ["O", 0.5172, 0.5418, 0.6167], ["Si", 0.6859, 0.0086, 0.9526], ["O", 0.3737, 0.8457, 0.927], ["B", 0.6686, 0.4335, 0.7474], ["O", 0.7717, 0.9762, 0.7337], ["N", 0.5314, 0.009, 0.9637], ["O", 0.0106, 0.9973, 0.6153], ["O", 0.8235, 0.1541, 0.9658], ["O", 0.7789, 0.9073, 0.8877], ["O", 0.9594, 0.3278, 0.6621], ["O", 0.3697, 0.7151, 0.615], ["B", 0.1909, 0.1465, 0.8577], ["N", 0.8505, 0.8019, 0.7308], ["Si", 0.4317, 0.7127, 0.8722], ["B", 0.5013, 0.8441, 0.6175], ["O", 0.1815, 0.5586, 0.6809], ["B", 0.6706, 0.9349, 0.8947], ["N", 0.7445, 0.3501, 0.7463], ["O", 0.6788, 0.8624, 0.9657], ["O", 0.57, 0.3747, 0.7698], ["O", 0.4996, 0.6239, 0.8885], ["O", 0.6787, 0.6523, 0.6683], ["Si", 0.8381, 0.6628, 0.6711], ["O", 0.2115, 0.2471, 0.8778], ["O", 0.2653, 0.7479, 0.7239], ["O", 0.3706, 0.1924, 0.6149], ["Si", 0.9225, 0.3938, 0.802], ["Si", 0.7203, 0.5154, 0.943], ["O", 0.9887, 0.5063, 0.9648], ["O", 0.8477, 0.0269, 0.844], ["B", 0.4422, 0.9812, 0.9389], ["O", 0.0219, 0.0597, 0.966], ["O", 0.487, 0.384, 0.6579], ["O", 0.9692, 0.3952, 0.7686], ["B", 0.0242, 0.6963, 0.8114], ["Si", 0.9713, 0.1527, 0.824], ["B", 0.8551, 0.9325, 0.8633], ["B", 0.3265, 0.6361, 0.6751], ["O", 0.107, 0.7994, 0.8308], ["O", 0.6111, 0.5335, 0.9212], ["O", 0.2898, 0.2906, 0.7885], ["O", 0.1852, 0.8161, 0.9653], ["O", 0.9465, 0.8102, 0.6553], ["O", 0.4372, 0.6793, 0.8389], ["Si", 0.2433, 0.7242, 0.9463], ["B", 0.9589, 0.7604, 0.7233], ["O", 0.5025, 0.9738, 0.6144], ["O", 0.1425, 0.3089, 0.6942], ["O", 0.393, 0.7824, 0.6807], ["O", 0.4744, 0.1494, 0.662], ["O", 0.0048, 0.0438, 0.7137], ["Si", 0.4538, 0.9348, 0.7781], ["B", 0.6445, 0.8743, 0.7464], ["O", 0.0967, 0.7629, 0.8848], ["O", 0.8506, 0.1886, 0.6148], ["O", 0.3452, 0.2406, 0.9174], ["O", 0.2678, 0.6776, 0.8792], ["B", 0.1037, 0.188, 0.9512], ["O", 0.1368, 0.9949, 0.7799], ["Si", 0.3223, 0.0791, 0.6794], ["O", 0.3392, 0.1624, 0.9654], ["B", 0.3386, 0.4362, 0.9528], ["O", 0.1492, 0.8476, 0.6161], ["O", 0.823, 0.6248, 0.6133], ["O", 0.3605, 0.4851, 0.9257], ["B", 0.4737, 0.6167, 0.765], ["O", 0.8501, 0.5124, 0.9248], ["O", 0.7464, 0.3153, 0.8038], ["B", 0.447, 0.7333, 0.8125], ["Si", 0.0581, 0.3977, 0.6903], ["O", 0.8056, 0.6551, 0.9644], ["O", 0.6882, 0.0146, 0.9188], ["O", 0.4676, 0.87, 0.8084], ["B", 0.2096, 0.7996, 0.7438], ["O", 0.4249, 0.084, 0.926], ["N", 0.1297, 0.1505, 0.8312], ["O", 0.5101, 0.1057, 0.7808], ["O", 0.8125, 0.5133, 0.6565], ["B", 0.4943, 0.5481, 0.9122], ["B", 0.324, 0.8251, 0.6996], ["B", 0.7738, 0.4972, 0.6287], ["O", 0.2943, 0.1752, 0.7025], ["B", 0.1608, 0.6865, 0.8939], ["O", 0.1928, 0.0353, 0.6572], ["B", 0.7085, 0.6871, 0.7383], ["Si", 0.5251, 0.5478, 0.6517], ["N", 0.606, 0.7238, 0.7502], ["Si", 0.5039, 0.2697, 0.6379], ["O", 0.9961, 0.5574, 0.8145], ["O", 0.9639, 0.395, 0.7177], ["O", 0.1916, 0.251, 0.7447], ["O", 0.5459, 0.8815, 0.8796], ["O", 0.3124, 0.6545, 0.9675]]}, "structure_after_r2scan": {"lattice_angstrom": [[9.228, 5.328, 0.0], [-9.228, 5.328, 0.0], [0.0, 0.0, 47.182]], "sites_fractional": [["Si", 0.9983, 0.4963, 0.5794], ["Si", 0.1633, 0.8345, 0.5814], ["Si", 0.9997, 0.9975, 0.581], ["Si", 0.1624, 0.3332, 0.5816], ["Si", 0.335, 0.6702, 0.5805], ["Si", 0.3401, 0.1714, 0.5806], ["Si", 0.5028, 0.5065, 0.5823], ["Si", 0.6638, 0.8345, 0.5805], ["Si", 0.4982, 0.9964, 0.5797], ["Si", 0.6645, 0.3332, 0.5803], ["Si", 0.8305, 0.6581, 0.5794], ["Si", 0.8331, 0.1674, 0.5802], ["C", 0.1657, 0.6676, 0.5686], ["C", 0.3322, 1.0, 0.5679], ["C", 0.1681, 0.1675, 0.569], ["C", 0.3323, 0.5, 0.5691], ["C", 0.4994, 0.8328, 0.5652], ["C", 0.5014, 0.3391, 0.5672], ["C", 0.6679, 0.669, 0.5679], ["C", 0.8335, 0.9999, 0.5684], ["C", 0.6644, 0.1654, 0.5679], ["C", 0.8326, 0.4952, 0.566], ["C", 0.9964, 0.8299, 0.5673], ["C", 0.9995, 0.3319, 0.5659], ["Si", 0.1666, 0.6671, 0.5278], ["Si", 0.333, 0.9997, 0.5276], ["Si", 0.1671, 0.1672, 0.5281], ["Si", 0.3332, 0.4997, 0.5281], ["Si", 0.4999, 0.8331, 0.5266], ["Si", 0.5003, 0.335, 0.5275], ["Si", 0.6667, 0.6672, 0.5277], ["Si", 0.8332, 0.9997, 0.5278], ["Si", 0.6662, 0.1665, 0.5276], ["Si", 0.833, 0.4986, 0.5268], ["Si", 0.9992, 0.8325, 0.5275], ["Si", 0.9999, 0.333, 0.5269], ["C", 0.1667, 0.5, 0.5142], ["C", 0.3333, 0.8333, 0.5142], ["C", 0.1667, 1.0, 0.5142], ["C", 0.3333, 0.3333, 0.5142], ["C", 0.5, 0.6667, 0.5142], ["C", 0.5, 0.1667, 0.5142], ["C", 0.6667, 0.5, 0.5142], ["C", 0.8333, 0.8333, 0.5142], ["C", 0.6667, 1.0, 0.5142], ["C", 0.8333, 0.3333, 0.5142], ["C", 0.0, 0.6667, 0.5142], ["C", 0.0, 0.1667, 0.5142], ["Si", 0.1667, 0.5, 0.4741], ["Si", 0.3333, 0.8333, 0.4741], ["Si", 0.1667, 1.0, 0.4741], ["Si", 0.3333, 0.3333, 0.4741], ["Si", 0.5, 0.6667, 0.4741], ["Si", 0.5, 0.1667, 0.4741], ["Si", 0.6667, 0.5, 0.4741], ["Si", 0.8333, 0.8333, 0.4741], ["Si", 0.6667, 1.0, 0.4741], ["Si", 0.8333, 0.3333, 0.4741], ["Si", 0.0, 0.6667, 0.4741], ["Si", 0.0, 0.1667, 0.4741], ["C", 0.1667, 0.6667, 0.4607], ["C", 0.3333, 0.0, 0.4607], ["C", 0.1667, 0.1667, 0.4607], ["C", 0.3333, 0.5, 0.4607], ["C", 0.5, 0.8333, 0.4607], ["C", 0.5, 0.3333, 0.4607], ["C", 0.6667, 0.6667, 0.4607], ["C", 0.8333, 0.0, 0.4607], ["C", 0.6667, 0.1667, 0.4607], ["C", 0.8333, 0.5, 0.4607], ["C", 0.0, 0.8333, 0.4607], ["C", 0.0, 0.3333, 0.4607], ["Si", 0.1667, 0.6667, 0.4207], ["Si", 0.3333, 0.0, 0.4207], ["Si", 0.1667, 0.1667, 0.4207], ["Si", 0.3333, 0.5, 0.4207], ["Si", 0.5, 0.8333, 0.4207], ["Si", 0.5, 0.3333, 0.4207], ["Si", 0.6667, 0.6667, 0.4207], ["Si", 0.8333, 0.0, 0.4207], ["Si", 0.6667, 0.1667, 0.4207], ["Si", 0.8333, 0.5, 0.4207], ["Si", 0.0, 0.8333, 0.4207], ["Si", 0.0, 0.3333, 0.4207], ["C", 1.0, 0.5, 0.4075], ["C", 0.1667, 0.8333, 0.4075], ["C", 0.0, 0.0, 0.4075], ["C", 0.1667, 0.3333, 0.4075], ["C", 0.3333, 0.6667, 0.4075], ["C", 0.3333, 0.1667, 0.4075], ["C", 0.5, 0.5, 0.4075], ["C", 0.6667, 0.8333, 0.4075], ["C", 0.5, 1.0, 0.4075], ["C", 0.6667, 0.3333, 0.4075], ["C", 0.8333, 0.6667, 0.4075], ["C", 0.8333, 0.1667, 0.4075], ["Si", 1.0, 0.5, 0.3674], ["Si", 0.1667, 0.8333, 0.3674], ["Si", 0.0, 0.0, 0.3674], ["Si", 0.1667, 0.3333, 0.3674], ["Si", 0.3333, 0.6667, 0.3674], ["Si", 0.3333, 0.1667, 0.3674], ["Si", 0.5, 0.5, 0.3674], ["Si", 0.6667, 0.8333, 0.3674], ["Si", 0.5, 1.0, 0.3674], ["Si", 0.6667, 0.3333, 0.3674], ["Si", 0.8333, 0.6667, 0.3674], ["Si", 0.8333, 0.1667, 0.3674], ["C", 0.1667, 0.6667, 0.354], ["C", 0.3333, 0.0, 0.354], ["C", 0.1667, 0.1667, 0.354], ["C", 0.3333, 0.5, 0.354], ["C", 0.5, 0.8333, 0.354], ["C", 0.5, 0.3333, 0.354], ["C", 0.6667, 0.6667, 0.354], ["C", 0.8333, 0.0, 0.354], ["C", 0.6667, 0.1667, 0.354], ["C", 0.8333, 0.5, 0.354], ["C", 0.0, 0.8333, 0.354], ["C", 0.0, 0.3333, 0.354], ["H", 0.1667, 0.6667, 0.3313], ["H", 0.3333, 0.0, 0.3313], ["H", 0.1667, 0.1667, 0.3313], ["H", 0.3333, 0.5, 0.3313], ["H", 0.5, 0.8333, 0.3313], ["H", 0.5, 0.3333, 0.3313], ["H", 0.6667, 0.6667, 0.3313], ["H", 0.8333, 0.0, 0.3313], ["H", 0.6667, 0.1667, 0.3313], ["H", 0.8333, 0.5, 0.3313], ["H", 0.0, 0.8333, 0.3313], ["H", 0.0, 0.3333, 0.3313], ["Si", 0.9979, 0.4988, 0.0002], ["Si", 0.1684, 0.829, 0.9995], ["Si", 0.004, 0.0096, 0.9999], ["Si", 0.1714, 0.3324, 0.001], ["Si", 0.3321, 0.6656, 0.0021], ["Si", 0.3345, 0.1643, 0.9996], ["Si", 0.4929, 0.4976, 0.002], ["Si", 0.6687, 0.834, 0.0009], ["Si", 0.5047, 0.0004, 0.9995], ["Si", 0.6655, 0.3373, 0.9995], ["Si", 0.8284, 0.6631, 0.9987], ["Si", 0.8335, 0.1663, 0.0006], ["C", 0.1641, 0.6641, 0.0142], ["C", 0.3348, 0.9979, 0.0123], ["C", 0.1711, 0.1665, 0.0144], ["C", 0.3306, 0.5004, 0.0152], ["C", 0.5012, 0.833, 0.0138], ["C", 0.4982, 0.332, 0.0134], ["C", 0.6647, 0.6652, 0.0129], ["C", 0.8348, 0.0007, 0.0142], ["C", 0.6678, 0.1704, 0.0129], ["C", 0.833, 0.5008, 0.0134], ["C", 0.9996, 0.8345, 0.0101], ["C", 0.0012, 0.3326, 0.0124], ["Si", 0.1658, 0.666, 0.0537], ["Si", 0.3338, 0.9996, 0.0529], ["Si", 0.1677, 0.1665, 0.0537], ["Si", 0.3324, 0.4998, 0.0542], ["Si", 0.5003, 0.8334, 0.0535], ["Si", 0.4994, 0.3325, 0.0533], ["Si", 0.6664, 0.6665, 0.0532], ["Si", 0.8338, 0.0002, 0.0536], ["Si", 0.6667, 0.1676, 0.0531], ["Si", 0.8331, 0.5001, 0.0532], ["Si", 0.9998, 0.8335, 0.0523], ["Si", 0.0001, 0.3331, 0.0531], ["C", 0.1667, 0.5, 0.0666], ["C", 0.3333, 0.8333, 0.0666], ["C", 0.1667, 1.0, 0.0666], ["C", 0.3333, 0.3333, 0.0666], ["C", 0.5, 0.6667, 0.0666], ["C", 0.5, 0.1667, 0.0666], ["C", 0.6667, 0.5, 0.0666], ["C", 0.8333, 0.8333, 0.0666], ["C", 0.6667, 1.0, 0.0666], ["C", 0.8333, 0.3333, 0.0666], ["C", 0.0, 0.6667, 0.0666], ["C", 0.0, 0.1667, 0.0666], ["Si", 0.1667, 0.5, 0.1067], ["Si", 0.3333, 0.8333, 0.1067], ["Si", 0.1667, 1.0, 0.1067], ["Si", 0.3333, 0.3333, 0.1067], ["Si", 0.5, 0.6667, 0.1067], ["Si", 0.5, 0.1667, 0.1067], ["Si", 0.6667, 0.5, 0.1067], ["Si", 0.8333, 0.8333, 0.1067], ["Si", 0.6667, 1.0, 0.1067], ["Si", 0.8333, 0.3333, 0.1067], ["Si", 0.0, 0.6667, 0.1067], ["Si", 0.0, 0.1667, 0.1067], ["C", 0.1667, 0.6667, 0.1201], ["C", 0.3333, 0.0, 0.1201], ["C", 0.1667, 0.1667, 0.1201], ["C", 0.3333, 0.5, 0.1201], ["C", 0.5, 0.8333, 0.1201], ["C", 0.5, 0.3333, 0.1201], ["C", 0.6667, 0.6667, 0.1201], ["C", 0.8333, 0.0, 0.1201], ["C", 0.6667, 0.1667, 0.1201], ["C", 0.8333, 0.5, 0.1201], ["C", 0.0, 0.8333, 0.1201], ["C", 0.0, 0.3333, 0.1201], ["Si", 0.1667, 0.6667, 0.1601], ["Si", 0.3333, 0.0, 0.1601], ["Si", 0.1667, 0.1667, 0.1601], ["Si", 0.3333, 0.5, 0.1601], ["Si", 0.5, 0.8333, 0.1601], ["Si", 0.5, 0.3333, 0.1601], ["Si", 0.6667, 0.6667, 0.1601], ["Si", 0.8333, 0.0, 0.1601], ["Si", 0.6667, 0.1667, 0.1601], ["Si", 0.8333, 0.5, 0.1601], ["Si", 0.0, 0.8333, 0.1601], ["Si", 0.0, 0.3333, 0.1601], ["C", 1.0, 0.5, 0.1733], ["C", 0.1667, 0.8333, 0.1733], ["C", 0.0, 0.0, 0.1733], ["C", 0.1667, 0.3333, 0.1733], ["C", 0.3333, 0.6667, 0.1733], ["C", 0.3333, 0.1667, 0.1733], ["C", 0.5, 0.5, 0.1733], ["C", 0.6667, 0.8333, 0.1733], ["C", 0.5, 1.0, 0.1733], ["C", 0.6667, 0.3333, 0.1733], ["C", 0.8333, 0.6667, 0.1733], ["C", 0.8333, 0.1667, 0.1733], ["Si", 1.0, 0.5, 0.2135], ["Si", 0.1667, 0.8333, 0.2135], ["Si", 0.0, 0.0, 0.2135], ["Si", 0.1667, 0.3333, 0.2135], ["Si", 0.3333, 0.6667, 0.2135], ["Si", 0.3333, 0.1667, 0.2135], ["Si", 0.5, 0.5, 0.2135], ["Si", 0.6667, 0.8333, 0.2135], ["Si", 0.5, 1.0, 0.2135], ["Si", 0.6667, 0.3333, 0.2135], ["Si", 0.8333, 0.6667, 0.2135], ["Si", 0.8333, 0.1667, 0.2135], ["C", 0.1667, 0.6667, 0.2268], ["C", 0.3333, 0.0, 0.2268], ["C", 0.1667, 0.1667, 0.2268], ["C", 0.3333, 0.5, 0.2268], ["C", 0.5, 0.8333, 0.2268], ["C", 0.5, 0.3333, 0.2268], ["C", 0.6667, 0.6667, 0.2268], ["C", 0.8333, 0.0, 0.2268], ["C", 0.6667, 0.1667, 0.2268], ["C", 0.8333, 0.5, 0.2268], ["C", 0.0, 0.8333, 0.2268], ["C", 0.0, 0.3333, 0.2268], ["H", 0.1667, 0.6667, 0.2495], ["H", 0.3333, 0.0, 0.2495], ["H", 0.1667, 0.1667, 0.2495], ["H", 0.3333, 0.5, 0.2495], ["H", 0.5, 0.8333, 0.2495], ["H", 0.5, 0.3333, 0.2495], ["H", 0.6667, 0.6667, 0.2495], ["H", 0.8333, 0.0, 0.2495], ["H", 0.6667, 0.1667, 0.2495], ["H", 0.8333, 0.5, 0.2495], ["H", 0.0, 0.8333, 0.2495], ["H", 0.0, 0.3333, 0.2495], ["B", 0.0651, 0.7942, 0.7701], ["O", 0.9951, 0.073, 0.7884], ["O", 0.5767, 0.8925, 0.759], ["B", 0.31, 0.3195, 0.7593], ["O", 0.7098, 0.5184, 0.7392], ["O", 0.9342, 0.6517, 0.6986], ["N", 0.0947, 0.7612, 0.7413], ["O", 0.6286, 0.8375, 0.6148], ["O", 0.2982, 0.9188, 0.6923], ["Si", 0.6482, 0.2272, 0.7806], ["O", 0.4612, 0.4877, 0.9682], ["O", 0.2974, 0.8028, 0.7692], ["Si", 0.0861, 0.8233, 0.8594], ["B", 0.8966, 0.3379, 0.7448], ["Si", 0.1607, 0.1708, 0.7128], ["B", 0.3583, 0.1458, 0.9364], ["O", 0.2184, 0.9885, 0.8634], ["N", 0.6645, 0.3467, 0.6172], ["O", 0.9755, 0.6731, 0.7859], ["B", 0.9858, 0.5288, 0.9374], ["B", 0.9018, 0.9142, 0.7322], ["Si", 0.1534, 0.0796, 0.7924], ["Si", 0.0751, 0.915, 0.6358], ["O", 0.4372, 0.6141, 0.7922], ["O", 0.0736, 0.1745, 0.9225], ["O", 0.6601, 0.3575, 0.9648], ["Si", 0.9863, 0.3302, 0.6282], ["O", 0.9999, 0.2712, 0.8224], ["O", 0.9893, 0.4736, 0.6141], ["O", 0.9377, 0.8314, 0.8615], ["N", 0.1244, 0.6018, 0.9236], ["N", 0.192, 0.324, 0.9646], ["O", 0.4059, 0.5575, 0.6647], ["B", 0.174, 0.1739, 0.905], ["O", 0.4268, 0.454, 0.7576], ["O", 0.1353, 0.3362, 0.6162], ["O", 0.5185, 0.5325, 0.6167], ["Si", 0.6885, 0.9995, 0.9524], ["O", 0.3692, 0.8496, 0.9262], ["B", 0.6872, 0.4009, 0.7537], ["O", 0.7949, 0.9451, 0.7387], ["N", 0.5335, 0.9982, 0.9636], ["O", 0.0057, 0.9879, 0.6154], ["O", 0.8224, 0.1477, 0.9658], ["O", 0.7922, 0.8977, 0.8874], ["O", 0.9628, 0.331, 0.6615], ["O", 0.3682, 0.7075, 0.6147], ["B", 0.1861, 0.0947, 0.856], ["N", 0.8712, 0.7686, 0.735], ["Si", 0.4396, 0.6879, 0.8737], ["B", 0.4983, 0.8373, 0.6176], ["O", 0.1919, 0.5179, 0.6879], ["B", 0.6801, 0.9178, 0.8948], ["N", 0.7469, 0.3041, 0.7494], ["O", 0.6826, 0.8557, 0.9662], ["O", 0.6, 0.3508, 0.778], ["O", 0.5115, 0.6042, 0.8902], ["O", 0.683, 0.6397, 0.6682], ["Si", 0.8428, 0.6503, 0.6707], ["O", 0.1531, 0.1667, 0.8764], ["O", 0.306, 0.7487, 0.7216], ["O", 0.3731, 0.1847, 0.6145], ["Si", 0.9356, 0.3504, 0.8028], ["Si", 0.7264, 0.4982, 0.9435], ["O", 0.9909, 0.4976, 0.9658], ["O", 0.8668, 0.997, 0.8419], ["B", 0.4493, 0.9831, 0.9387], ["O", 0.0192, 0.055, 0.966], ["O", 0.4934, 0.3719, 0.6577], ["O", 0.9795, 0.3588, 0.7692], ["B", 0.0196, 0.6445, 0.8112], ["Si", 0.9939, 0.1172, 0.8219], ["B", 0.8664, 0.9081, 0.8633], ["B", 0.3217, 0.6067, 0.6754], ["O", 0.0935, 0.7558, 0.8295], ["O", 0.6103, 0.5003, 0.9216], ["O", 0.2934, 0.2196, 0.7791], ["O", 0.1833, 0.8106, 0.9652], ["O", 0.9515, 0.8011, 0.656], ["O", 0.4408, 0.6446, 0.841], ["Si", 0.248, 0.7244, 0.9463], ["B", 0.9724, 0.7252, 0.7235], ["O", 0.4985, 0.9666, 0.6142], ["O", 0.0969, 0.2349, 0.6897], ["O", 0.3684, 0.753, 0.674], ["O", 0.4739, 0.1341, 0.6611], ["O", 0.0338, 0.0122, 0.7218], ["Si", 0.4629, 0.8985, 0.7802], ["B", 0.6689, 0.8446, 0.7518], ["O", 0.0929, 0.7198, 0.8833], ["O", 0.8499, 0.1858, 0.6146], ["O", 0.2953, 0.1784, 0.9151], ["O", 0.2766, 0.6509, 0.8813], ["B", 0.0926, 0.1846, 0.9513], ["O", 0.1354, 0.9316, 0.7803], ["Si", 0.3211, 0.0649, 0.6782], ["O", 0.3351, 0.1581, 0.9647], ["B", 0.3348, 0.4214, 0.9525], ["O", 0.1494, 0.8441, 0.6159], ["O", 0.8213, 0.6174, 0.6131], ["O", 0.3592, 0.4475, 0.9243], ["B", 0.4971, 0.5869, 0.7692], ["O", 0.857, 0.4985, 0.9253], ["O", 0.7601, 0.2516, 0.8059], ["B", 0.4509, 0.6997, 0.8148], ["Si", 0.0515, 0.3586, 0.6909], ["O", 0.8034, 0.6412, 0.9642], ["O", 0.6939, 0.9978, 0.9187], ["O", 0.4687, 0.8353, 0.8113], ["B", 0.2324, 0.7693, 0.7428], ["O", 0.4461, 0.0968, 0.9271], ["N", 0.1528, 0.1142, 0.8278], ["O", 0.5087, 0.0675, 0.7826], ["O", 0.8157, 0.5023, 0.6553], ["B", 0.4967, 0.5179, 0.9126], ["B", 0.3234, 0.8079, 0.6953], ["B", 0.775, 0.4877, 0.6278], ["O", 0.3018, 0.1613, 0.7027], ["B", 0.1654, 0.6573, 0.8946], ["O", 0.1923, 0.0343, 0.6566], ["B", 0.7322, 0.6556, 0.7439], ["Si", 0.5301, 0.5348, 0.6515], ["N", 0.633, 0.6955, 0.7562], ["Si", 0.507, 0.2573, 0.6373], ["O", 0.9948, 0.5089, 0.8169], ["O", 0.9583, 0.3503, 0.7186], ["O", 0.2076, 0.2827, 0.7388], ["O", 0.5532, 0.8575, 0.8801], ["O", 0.3216, 0.6593, 0.9674]]}, "definitions": "The barrier for holes is the channel's valence edge less the insulator's, and that for electrons is the insulator's conduction edge less the channel's. By our own rule, the glass's valence edge passes over one filled level for every 20 anions, which in oxides usually puts it 0.2 to 0.7 eV under the highest, and with nitrogen can put it further. Its conduction edge passes over up to as many empty levels that are spread over fewer than ten atoms.", "run_times": ["r²SCAN and HSE06 on the channel's crystal (8 atoms): 8 s on 16 vCPUs (Intel Xeon).", "melt, quench and vibrations of the glass with PET-MAD, 6 runs (131 atoms): 1,328 to 3,482 s each on 4 vCPUs (AMD EPYC, Intel Xeon).", "r²SCAN relaxation of the glass in the DFT code, 6 runs (131 atoms): 194 to 590 s each on 16 vCPUs (Intel Xeon).", "levels of the glass in the DFT code, once with HSE06 and twice with dielectric-dependent PBE0, 6 runs (131 atoms): 362 to 572 s each on 16 vCPUs (Intel Xeon).", "melt and quench of the insulator on the channel with PET-MAD, 10 runs (297 atoms): 783 to 3,584 s each on 16 vCPUs (AMD EPYC, Intel Xeon).", "r²SCAN relaxation of the stack in the DFT code, 10 runs (393 atoms): 177 to 588 s each on 16 vCPUs (Intel Xeon)."]}